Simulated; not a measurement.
{"formula": "Zr4N3", "space_group": "C2/m", "property": "Bader charges", "method": {"name": "r²SCAN, with Bader's analysis of the density", "program": "our DFT code", "known_error": "In our tests on over 100 crystals, our DFT code's and VASP's mean charges of an element differed by 0.01 e in the median, and by about 0.3 e at most, in perchlorates, where our DFT code's match a calculation with all the electrons."}, "notes": ["Sites are numbered by element in the order of the structure's list, and are given only where an element's atoms differ by 0.05 e or more.", "A Bader charge is not an oxidation state: in a salt it's usually smaller, and in an alloy it also counts how the atoms share the space.", "Our own script averages the atoms' charges, and gives any maximum of the density on a bond between two like atoms of a non-metal or metalloid to those atoms.", "Electrons between the atoms, as in an electride, count as an atom's unless the density has a maximum there."], "structure": {"cell": {"a": 10.785, "b": 3.262, "c": 5.615, "beta": 100.8}, "sites": [["Zr", "4i", 0.132, 0, 0.3681], ["Zr", "4i", 0.3735, 0, 0.1187], ["N", "2a", 0, 0, 0], ["N", "4i", 0.249, 0, 0.7534]], "relaxed_in": "r²SCAN", "starting_structure": "a calculated one from the Open Quantum Materials Database"}, "values": {"mean_charges_e": {"Zr": 1.49, "N": -1.99}, "charges_of_unlike_sites_e": {"Zr1": 1.31, "Zr2": 1.67}, "mean_basin_volumes_Å3": {"Zr": 14.8, "N": 12.6}}, "ground_state": {"method": "r²SCAN", "program": "our DFT code", "energy_above_hull_meV_per_atom": 1, "magnetic_order": "none"}, "run_times": {"this_property": ["Our DFT code, r²SCAN single point with Bader charges (7 atoms, 972 k-points): 7 s on 16 vCPUs (AMD EPYC)."]}}